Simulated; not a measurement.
{"formula": "CeCu2P2", "space_group": "P-3m1", "property": "refractive index and optical absorption", "method": {"name": "r²SCAN by independent particles, moved to HSE06's gap, without excitons, local fields, phonons or spin–orbit coupling", "program": "dft", "known_error": "In our tests on 54 crystals with direct gaps over 1.2 eV, it missed the refractive index measured below the gap by 3% on average, while Abbe numbers were about a quarter too high, and absorption near the edge was often only half the measured."}, "notes": ["The onsets share the error of HSE06's gap. In our three tests on gaps that end in an empty f level, HSE06 without spin–orbit coupling lay 0 to 1.1 eV above the measured optical gap.", "The remaining notes are on the crystal's structure and ground state.", "r²SCAN leaves the 4f electron of trivalent Ce at the Fermi level, which can make an insulator a metal. A partly filled 4f shell has several states in r²SCAN, and a calculation can end in one that is up to 0.1 eV per atom above the lowest."], "caution": "Some of these results are doubtful; see the notes after them.", "structure": {"cell": {"a": 3.945, "c": 6.438}, "sites": [["Ce", "1a", 0, 0, 0], ["Cu", "2d", "1/3", "2/3", 0.3688], ["P", "2d", "1/3", "2/3", 0.7355]], "relaxed_in": "r²SCAN", "starting_structure": "a calculated one from the Alexandria database"}, "values": {"refractive_index_at_long_wavelengths": 4.68, "electronic_permittivity": 21.9, "refractive_index_at_589_nm": 5.28, "refractive_index_at_589_nm_by_polarisation": {"across c": 4.97, "along c": 5.89}, "birefringence_at_long_wavelengths": 0.132, "birefringence_at_589_nm": 0.92, "abbe_number": null, "onset_of_direct_absorption_at_1_per_μm_eV": 1.16, "onset_above_band_gap_eV": 0.24, "onset_of_direct_absorption_at_10_per_μm_eV": 1.26, "direct_absorption_at_589_nm_per_μm": 100, "efficiency_of_an_ideal_solar_cell_0.5_μm_thick_by_direct_absorption_percent": 24.3}, "ground_state": {"method": "r²SCAN", "program": "dft", "energy_above_hull_meV_per_atom": 13, "magnetic_order": "none"}, "notes_on_the_results": {"notes": ["Every transition is moved up by 0.64 eV, which makes the least direct gap 1.16 eV, as in HSE06. The band gap in HSE06 is 0.93 eV, and without phonons nothing is absorbed between the two.", "The transition across r²SCAN's least direct gap, at Γ, is forbidden or nearly so: its Kane energy 2|p|²/m is under 0.01 eV. The first transition at that point whose mean Kane energy is 1 eV or more lies 1.59 eV higher. But absorption is strong just above that gap, so the transition across the least direct gap doesn't describe the edge.", "The polarisations' onsets lie close together: their spread, from where one reaches 1 per μm to where all do, is 0.07 eV.", "Up to 8 eV, the mean ε₂, smoothed by 0.1 eV, has peaks of 40 at 2.1 eV and 11 at 5.1 eV.", "Light of 589 nm lies above the direct gap, so the index there is the real part of a complex one, which we haven't tested and which can change fast with the wavelength. The mean index doesn't rise from 656 nm to 486, where it is 5.16 and 2.52, so it has no Abbe number.", "Sunlight (AM1.5G) offers 51.8 mA/cm² above the band gap of 0.93 eV, of which a film 500 nm thick on a mirror, with no reflection at its front, absorbs 41.5 by direct transitions. With only the radiative loss of a perfect absorber with that gap, a film's efficiency would be 24.3%. That is as uncertain as the absorption near the edge.", "The shift exceeds the gap that it corrects, so the strength of the absorption near the edge is uncertain. r²SCAN misplaces the f levels of Ce, so the transitions from or to them are unreliable.", "Spin–orbit coupling, which is left out, narrows the band gap by 0.08 eV, and may move the onsets by as much.", "The remaining notes are on the crystal's structure and ground state.", "The crystal lies 13 meV per atom above another structure of this formula, one from our own calculations in space group Pnma.", "In r²SCAN, a gap as narrow as this crystal's is often half the real one, or less.", "Its Ce comes out tetravalent, with no moment, which is doubtful in a compound without N, O, F or Cl: in our tests Ce was trivalent in all 30 such compounds that had a gap and a measured structure, though most of their formulas ask for that. So the real crystal, if it exists, may have moments on Ce, and then a narrower gap or none, whatever the method's usual error."]}, "run_times": {"this_property": ["HSE06 single point with band energies (5 atoms, 240 k-points, bands at 6 k-points): 54 s on 16 vCPUs (AMD EPYC).", "r²SCAN single point with independent-particle optics (5 atoms, 450 k-points, 61 bands, k·p interpolation between the k-points): 21 s on 4 vCPUs (AMD EPYC).", "r²SCAN single point with independent-particle optics (5 atoms, 450 k-points, 1 k-point for the optics, 20 empty bands): 9 s on 4 vCPUs (AMD EPYC).", "Together these used 16 vCPU-minutes."]}}